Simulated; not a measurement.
{"formula": "Y3IrPdAgIn3", "space_group": "P-6", "property": "Mössbauer parameters", "of": {"nucleus": "193Ir"}, "method": {"name": "r²SCAN", "program": "dft", "known_error": "These runs use's own PAW data, which differ from the ground state's."}, "notes": ["Spin–orbit coupling is left out, which can move the gradients at and beside Ir and In. In our tests it moved some heavy elements' by next to nothing, and Bi's in Bi₂Se₃ by over half."], "structure": {"cell": {"a": 7.767, "c": 3.798}, "sites": [["Y", "3j", 0.0671, 0.3156, 0], ["Ir", "1b", 0, 0, 0.5], ["Pd", "1d", "1/3", "2/3", 0.5], ["Ag", "1e", "2/3", "1/3", 0], ["In", "3k", 0.4006, 0.3391, 0.5]], "relaxed_in": "r²SCAN", "starting_structure": "a calculated one from the Open Quantum Materials Database"}, "values": {"sites": {"Ir": {"isomer_shift_mm_per_s": 1.26, "quadrupole_splitting_mm_per_s": 6.09, "Vzz_1e21_V_per_m2": 39.5, "asymmetry": 0, "Vzz_axis": "along c"}}}, "ground_state": {"method": "r²SCAN", "program": "dft", "energy_above_hull_meV_per_atom": 0, "magnetic_order": "none"}, "notes_on_the_results": {"notes": ["The parameters are for atoms at rest. Velocities are for the γ ray of 73 keV. The splitting has the sign of eQVzz, for the ground level's tabulated quadrupole moment Q of +751 mb (Stone, IAEA, INDC(NDS)-0833, 2021).", "By Löwdin's projections in the DFT code, Ir's d orbitals hold 8.14 electrons, and dxy + dx²−y² − (dxz + dyz)/2 − dz² is −0.01, with z along the axis of Vzz. These counts move charge from anions to cations, so they compare only between sites with like neighbours, and to about 0.03 electron. A positive imbalance makes Vzz more positive, but uneven p orbitals, which aren't counted, often outweigh it.", "The isomer shift is against Ir metal, from the density at the nucleus by a straight line that is fitted to the measured shifts of 7 sites. So few sites make the known error itself unsure, and five of them are complex ions, which we calculated in salts of our own choice."]}, "run_times": {"this_property": ["r²SCAN single point with electric field gradients (9 atoms, 2,376 k-points): 1.9 min on 4 vCPUs (Intel Xeon).", "r²SCAN single point with electric field gradients on a coarser k-mesh as a check (9 atoms, 1,088 k-points): 86 s on 4 vCPUs (Intel Xeon).", "r²SCAN single point (9 atoms, 637 k-points): 36 s on 4 vCPUs (AMD EPYC).", "Together these used 16 vCPU-minutes."]}}